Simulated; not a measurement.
{"defect": "a vacancy of O", "place": "0.8 Å into the monoclinic ZrO₂ from interface 2, monoclinic ZrO₂(001) over amorphous SiO₂", "stack": "monoclinic ZrO₂(001) on amorphous SiO₂", "series": ["the O vacancy in a stack of monoclinic ZrO₂(001) on amorphous SiO₂, by its depth at interface 2, monoclinic ZrO₂(001) over amorphous SiO₂"], "model": "The clean cell has 267 atoms and is 11.6 × 11.7 Å in the plane. It repeats 13 Å of monoclinic ZrO₂ and 14 Å of amorphous SiO₂, with no vacuum. The periodic stack has 13 Å of monoclinic ZrO₂(001), at its own lattice, and 14 Å of amorphous SiO₂, with two abrupt interfaces and no hydrogen. The glass was melted and quenched between the crystal's faces, with springs to keep the crystal whole, on the learned potential NEP89, and then annealed on the learned potential PET-MAD, while a restraint kept the layers from polarising along the normal. This one was chosen from 8 that r²SCAN relaxed, by their energies, gaps, built-in fields and odd coordinations. It was made with Hf, of which Zr then replaced all. r²SCAN aged it by keeping whichever of 419 local disturbances lowered it, and relaxed its atoms and its period. It is one model of many possible local structures.", "method": "Plane-wave PAW DFT in our DFT code, with waves that fade out about a cutoff of 510 eV and end at 561, the one k-point (¼, ¼, ¼) and 0.01 eV of Gaussian smearing. The meta-GGA r²SCAN and the screened hybrid HSE06 each relaxed all the atoms, at a fixed lattice. The learned potential PET-MAD, which knows no charge, relaxed 34 starts near this site and proposed 4 forms. Rough neutral single points, and then the relaxed states' orbitals, suggested which charges could be stable with the Fermi level between about -0.6 and 6.8 eV on HSE06's scale below. No charge past ±4 was tried, nor past ±2 in a cell that differs from the clean one only by an O atom or an added H. r²SCAN relaxed the likeliest forms, and some that were built by rule, with the charge +2, +1, 0, −1 or −2. In each charge that it held, it also relaxed any new form among the lowest two that another learned potential found from those forms and 32 or more distortions. That search had two rounds, whose starts and forms are counted together, repeats included. The second had more and other distortions, and handed up to twice as many forms to r²SCAN. HSE06 relaxed the lowest of them and further starts, with the charge +2, +1, 0, −1 or −2. Each charge's lowest state was then solved again, in every functional, with a free spin and a search for lower electronic states. A charge counts only if it stays at the defect. Its periodic images are removed by this study's own solution of Komsa and Pasquarello's model, with a Gaussian charge and a fitted dipole between layers of calculated permittivity, lined up at the far atoms. As a check, HSE06 relaxed each state again in a cell of twice the area, without that search. A layer's band edges are calculated apart, in the same functional on a k-mesh, and lined up by the potential at its inner atoms. They are the bulk material's, and lack a thin layer's confinement, though a monolayer's are those of the lone sheet. A crystal's have r²SCAN's shift from spin–orbit coupling, which nothing else has, and a glass's lie in the tails of its bands. No energy has vibrations or temperature.", "known_errors": "Against 10 measured levels of dangling bonds at Si and SiC under SiO₂, HSE06 was 0.58 eV off on average (28% of the gap). That failed our check, as it did no better between like cases than predicting no change. On Si its +1/0 levels were on average 0.31 eV too low (28%), and its 0/−1 levels 0.13 eV too high (12%). On SiC those of a C adatom over a second-layer C, which may not be the measured centre, were 2.01 eV too high (62%). Against 46 measured levels of main-group defects in bulk crystals, placed in the middle of such stacks' channels, HSE06 gave a value for 43, and was 0.13 eV off on average (7% of the gap). That missed our marks, but beat predicting no change between like cases. Against 24 measured levels of transition metals placed likewise, HSE06 was 0.18 eV off on average (13% of the gap). That passed our check. Against 9 measured levels in insulators, which are less surely assigned, HSE06 gave a value for 7, and was 0.54 eV off on average (8% of the insulator's calculated gap), mostly too low. That missed our marks, but beat predicting no change between like cases. Against 36 measured valence offsets at insulators, HSE06 was 0.73 eV off on average (36% of their size), mostly too low. That missed our marks, but beat predicting no change between like cases. HSE06's isotropic hyperfine couplings were a median of 22% from 9 measured ones. That missed our marks, but beat predicting no change between like cases. A 4×4 k-mesh moved r²SCAN's formation energies of seven defects by up to 0.03 eV (about 1%) in a stack on Si that is 12 Å wide, and a Si vacancy's by 0.18 eV (about 5%) in one of 11 Å. The search for forms had one round unless the method says two, and it can miss a lower one, above all in a glass. After one round, a harder search put some charge over 0.1 eV lower in r²SCAN in 18 of 70 random defects, by 0.55 eV on average (19% of those formation energies) and up to 1.3. After two, a third round did so in 8 of 50 others, by 0.47 eV on average (23% of those formation energies) and up to 1.0. A state with fewer than two unpaired electrons had our DFT code's light search for lower electronic states, and its standard one lowered none of 180 such states. In 139 defects, VASP's r²SCAN levels on the same structures differed by 0.02 eV on average (0.8% of the first layer's HSE06 gap).", "notes": ["In HSE06 the search found a lower electronic state for charge −2, whose energy is given without a relaxation of its own.", "At a level outside the gap of monoclinic ZrO₂, one of the two charges would in time give its carrier to those bands. It stays at the defect here, since this thin cell's gap is wider or its own atoms hold it."], "conventions": "Edges, levels and orbitals count from each functional's own valence edge of monoclinic ZrO₂, where that layer comes nearest to the defect. A formation energy has the Fermi level there, and exchanges atoms with O₂ molecules. Atoms keep their numbers in the clean stack. The near atoms' places count from the defect's centre, with z across the layers. Each is at its periodic image nearest that, so a bond may cross the cell's edge. An IAO charge is an atom's charge in our DFT code's intrinsic atomic orbitals. A distortion includes any shift of whole layers against each other, which so small a cell can exaggerate.", "the_site_in_the_clean_stack_in_HSE06": {"atoms": [{"atom": "O131", "bonds_angstrom": ["Zr 1.913", "Zr 1.948"], "bond_angles_degrees": [138.2], "iao_charge": -0.69}], "distances_between_its_neighbours_angstrom": [3.61]}, "band_edges_eV": {"HSE06": {"monoclinic ZrO₂": {"valence": 0.0, "conduction": 5.21}, "amorphous SiO₂": {"valence": -0.62, "conduction": 6.85}}, "HISS": {"monoclinic ZrO₂": {"valence": 0.0, "conduction": 6.04}, "amorphous SiO₂": {"valence": -0.69, "conduction": 7.86}}, "TASK": {"monoclinic ZrO₂": {"valence": 0.0, "conduction": 4.91}, "amorphous SiO₂": {"valence": -0.54, "conduction": 7.96}}, "r²SCAN": {"monoclinic ZrO₂": {"valence": 0.0, "conduction": 4.15}, "amorphous SiO₂": {"valence": -0.47, "conduction": 5.9}}, "G₀W₀ from HSE06, in the bulk crystal, on HSE06's scale, with no like correction to the defect's levels": {"known_error": "G₀W₀'s edges aren't shown to be better than the hybrids'. It has no vertex terms or vibrations, its gap of Si is 1.41 eV, or 26% over the 1.12 measured at room temperature, and a start from r²SCAN made seven crystals' gaps 6 to 15% narrower.", "monoclinic ZrO₂": {"valence": -0.73, "conduction": 5.27}}}, "lowest held charges as the Fermi level rises through the gap of monoclinic ZrO₂": {"HSE06": ["+2", "+1", "0", "−1"], "HISS": ["+2", "+1", "0", "−1"], "TASK": ["+2", "+1", "0", "−1"], "r²SCAN": ["+2", "+1", "0"]}, "charge_transition_levels": [{"charges": "+2/+1", "eV": {"HSE06": 3.78, "HISS": 4.34, "TASK": 3.39, "r²SCAN": 2.98}, "against monoclinic ZrO₂": {"in the gap": ["HSE06", "HISS", "TASK", "r²SCAN"]}, "in_HSE06": {"both_charges_can_be_the_lowest": true, "mass_weighted_distortion_angstrom_root_u": 3.6, "from the edges of monoclinic ZrO₂, eV": {"over_valence": 3.78, "under_conduction": 1.43}, "from the edges of amorphous SiO₂, eV": {"over_valence": 4.41, "under_conduction": 3.07}, "at the fixed atoms of charge +2": {"vertical_level_eV": 4.79, "relaxation_energy_eV": 1.0}, "at the fixed atoms of charge +1": {"vertical_level_eV": 2.53, "relaxation_energy_eV": 1.25}, "eV in a cell of twice the area": 3.86}}, {"charges": "+1/0", "eV": {"HSE06": 4.38, "HISS": 5.03, "TASK": 3.93, "r²SCAN": 3.67}, "against monoclinic ZrO₂": {"in the gap": ["HSE06", "HISS", "TASK", "r²SCAN"]}, "in_HSE06": {"both_charges_can_be_the_lowest": true, "mass_weighted_distortion_angstrom_root_u": 5.2, "note": "The two charges differ in their bonds, so the distortion and any relaxation energy include that rebonding, which may have a barrier.", "from the edges of monoclinic ZrO₂, eV": {"over_valence": 4.38, "under_conduction": 0.83}, "from the edges of amorphous SiO₂, eV": {"over_valence": 5.0, "under_conduction": 2.47}, "at the fixed atoms of charge +1": {"vertical_level_eV": 5.32, "relaxation_energy_eV": 0.94}, "at the fixed atoms of charge 0": {"vertical_level_eV": 3.01, "relaxation_energy_eV": 1.37}, "eV in a cell of twice the area": 4.4}}, {"charges": "0/−1", "eV": {"HSE06": 5.07, "HISS": 5.77, "TASK": 4.65, "r²SCAN": 4.23}, "against monoclinic ZrO₂": {"in the gap": ["HSE06", "HISS", "TASK"], "over the conduction edge": ["r²SCAN"]}, "in_HSE06": {"both_charges_can_be_the_lowest": true, "mass_weighted_distortion_angstrom_root_u": 2.7, "from the edges of monoclinic ZrO₂, eV": {"over_valence": 5.07, "under_conduction": 0.14}, "from the edges of amorphous SiO₂, eV": {"over_valence": 5.69, "under_conduction": 1.78}, "at the fixed atoms of charge −1": {"vertical_level_eV": 4.15, "relaxation_energy_eV": 0.92}, "eV in a cell of twice the area": 5.04}}, {"charges": "−1/−2", "eV": {"HSE06": 5.58, "HISS": 6.42, "TASK": 5.2}, "against monoclinic ZrO₂": {"over the conduction edge": ["HSE06", "HISS", "TASK"]}, "in_HSE06": {"both_charges_can_be_the_lowest": true, "mass_weighted_distortion_angstrom_root_u": 2.5, "from the edges of monoclinic ZrO₂, eV": {"over_valence": 5.58, "under_conduction": -0.37}, "from the edges of amorphous SiO₂, eV": {"over_valence": 6.21, "under_conduction": 1.27}, "at the fixed atoms of charge −2": {"vertical_level_eV": 4.85, "relaxation_energy_eV": 0.73}, "eV in a cell of twice the area": 5.58}}], "U = E(q+1) + E(q−1) − 2E(q), in eV, by q": {"+1": {"HSE06": 0.6, "HISS": 0.68, "TASK": 0.54, "r²SCAN": 0.69}, "0": {"HSE06": 0.69, "HISS": 0.74, "TASK": 0.72, "r²SCAN": 0.56}, "−1": {"HSE06": 0.52, "HISS": 0.65, "TASK": 0.56}}, "charge_states": [{"charge": "+2", "formation_energy_eV": {"HSE06": -1.75, "HISS": -2.67, "r²SCAN": -0.05}, "in_HSE06": {"net_spin_moment_mu_B": 0, "atoms": [{"atom": "Zr7", "bonds_angstrom": {"O103": 1.962, "O125": 1.974, "O99": 2.057, "O258": 2.071, "O119": 2.14}, "iao_charge": 1.6, "iao_charge_in_the_clean_stack": 1.56}, {"atom": "Zr4", "bonds_angstrom": {"O203": 1.967, "O126": 2.027, "O137": 2.106, "O120": 2.124, "O101": 2.187, "O209": 2.214}, "iao_charge": 1.62, "iao_charge_in_the_clean_stack": 1.65}], "distances_across_the_defect_angstrom": {"Zr7–Zr4": 4.18}, "largest_move_of_a_host_atom_angstrom": {"within 5 Å": 0.45, "beyond": 0.37}, "localised_orbitals": [{"eV": 4.45, "spin": "both", "filling": 0.0, "share_on_the_near_atoms": 0.78, "largest_shares": {"Zr7": 0.42, "Zr4": 0.09}}, {"eV": 4.83, "spin": "both", "filling": 0.0, "share_on_the_near_atoms": 0.47, "largest_shares": {"Zr4": 0.15, "Zr7": 0.15, "Zr10": 0.07, "Zr3": 0.06}}], "included_correction_for_periodic_images_eV": 0.17, "near_atoms_angstrom": {"Zr7": [1.57, 1.06, 0.99], "O203": [-1.71, -0.77, -1.35], "Zr4": [-2.36, -0.26, 0.44], "O99": [0.25, 0.43, 2.43], "O143": [0.76, -2.74, -0.37], "O125": [0.4, 2.65, 1.05], "O126": [-1.76, -2.08, 1.11], "O119": [2.3, -0.83, 1.67], "O209": [-2.57, 1.66, -0.63], "O258": [2.52, 1.78, -0.71], "O120": [-2.24, 1.34, 1.83], "Zr2": [2.4, -2.58, 0.53], "O230": [2.83, -0.91, -2.15], "O207": [0.59, 3.22, -1.7], "O208": [0.67, -1.15, -3.49], "Zr18": [0.84, -1.36, 3.42], "Si173": [1.92, 2.44, -2.16], "O103": [3.16, 1.67, 1.97], "O137": [-4.23, -0.22, -0.51], "O101": [-3.78, -0.77, 2.02]}}, "change of HSE06's formation energy in a cell of twice the area, eV": -0.1}, {"charge": "+1", "formation_energy_eV": {"HSE06": 2.03, "HISS": 1.67, "r²SCAN": 2.92}, "in_HSE06": {"net_spin_moment_mu_B": 1, "atoms": [{"atom": "Zr7", "bonds_angstrom": {"O125": 1.966, "O99": 2.038, "O103": 2.12, "O258": 2.125, "O119": 2.196}, "iao_charge": 1.39, "iao_charge_in_the_clean_stack": 1.56}, {"atom": "Zr4", "bonds_angstrom": {"O203": 1.955, "O126": 2.022, "O120": 2.184, "O209": 2.218, "O137": 2.222, "O101": 2.296}, "iao_charge": 1.49, "iao_charge_in_the_clean_stack": 1.65}], "distances_across_the_defect_angstrom": {"Zr7–Zr4": 3.85}, "largest_move_of_a_host_atom_angstrom": {"within 5 Å": 0.29, "beyond": 0.24}, "hirshfeld_spins": {"Zr7": 0.45, "Zr4": 0.29}, "hyperfine_couplings_MHz": [{"atom": "Zr7", "isotope": "Zr-91", "isotropic": -297.3, "principal_values": [-338.1, -277.7, -276.2]}, {"atom": "Zr4", "isotope": "Zr-91", "isotropic": -165.7, "principal_values": [-187.2, -155.8, -154.0]}, {"atom": "O103", "isotope": "O-17", "isotropic": -32.6, "principal_values": [-38.7, -29.5, -29.5]}, {"atom": "O99", "isotope": "O-17", "isotropic": -11.4, "principal_values": [-13.9, -10.3, -9.9]}], "localised_orbitals": [{"eV": 3.09, "spin": "up", "filling": 1.0, "share_on_the_near_atoms": 0.89, "largest_shares": {"Zr7": 0.4, "Zr4": 0.23}}, {"eV": 4.97, "spin": "up", "filling": 0.0, "share_on_the_near_atoms": 0.67, "largest_shares": {"Zr7": 0.32, "Zr4": 0.13, "Zr3": 0.07, "O125": 0.05}}, {"eV": 5.05, "spin": "down", "filling": 0.0, "share_on_the_near_atoms": 0.66, "largest_shares": {"Zr7": 0.28, "Zr4": 0.14}}], "included_correction_for_periodic_images_eV": 0.04, "near_atoms_angstrom": {"Zr7": [1.41, 1.02, 0.95], "Zr4": [-2.18, -0.25, 0.39], "O203": [-1.79, -0.8, -1.44], "O99": [0.34, 0.52, 2.61], "O125": [0.37, 2.68, 1.07], "O126": [-1.74, -2.1, 1.08], "O143": [0.76, -2.83, -0.4], "O119": [2.29, -0.85, 1.71], "O209": [-2.57, 1.68, -0.63], "O258": [2.52, 1.81, -0.68], "O120": [-2.22, 1.38, 1.85], "Zr2": [2.37, -2.56, 0.52], "O230": [2.81, -0.96, -2.12], "O207": [0.59, 3.22, -1.71], "O208": [0.65, -1.16, -3.5], "Si173": [1.92, 2.42, -2.13], "Zr18": [0.87, -1.35, 3.43], "O103": [3.17, 1.64, 1.94], "O137": [-4.21, -0.23, -0.51], "O101": [-3.72, -0.75, 2.02]}}, "change of HSE06's formation energy in a cell of twice the area, eV": -0.02}, {"charge": "0", "formation_energy_eV": {"HSE06": 6.41, "HISS": 6.7, "r²SCAN": 6.59}, "in_HSE06": {"net_spin_moment_mu_B": 0, "atoms": [{"atom": "Zr7", "bonds_angstrom": {"O125": 1.98, "O99": 2.053, "O258": 2.117, "O119": 2.195, "O103": 2.302, "Zr4": 3.295}, "iao_charge": 1.28, "iao_charge_in_the_clean_stack": 1.56}, {"atom": "Zr4", "bonds_angstrom": {"O203": 1.943, "O126": 2.041, "O209": 2.156, "O120": 2.242, "O101": 2.783, "Zr7": 3.295}, "iao_charge": 1.24, "iao_charge_in_the_clean_stack": 1.65}, {"atom": "O137", "bonds_angstrom": {"Si180": 1.615, "Zr10": 2.059}, "bond_angles_degrees": [145.3], "iao_charge": -0.89, "iao_charge_in_the_clean_stack": -0.89}], "distances_across_the_defect_angstrom": {"Zr7–Zr4": 3.29}, "broken_bonds_angstrom": {"Zr4–O137": 2.84}, "largest_move_of_a_host_atom_angstrom": {"within 5 Å": 0.24, "beyond": 0.17}, "localised_orbitals": [{"eV": 3.49, "spin": "both", "filling": 1.0, "share_on_the_near_atoms": 0.9, "largest_shares": {"Zr4": 0.39, "Zr7": 0.34}}, {"eV": 5.39, "spin": "both", "filling": 0.0, "share_on_the_near_atoms": 0.42, "largest_shares": {"Zr7": 0.18, "Zr3": 0.08, "Zr4": 0.06, "Zr18": 0.04}}], "included_correction_for_periodic_images_eV": 0.0, "near_atoms_angstrom": {"Zr4": [-1.73, -0.17, 0.31], "Zr7": [1.31, 0.96, 0.9], "O203": [-1.83, -0.79, -1.53], "O99": [0.42, 0.58, 2.71], "O126": [-1.73, -2.07, 1.07], "O125": [0.39, 2.71, 1.1], "O119": [2.28, -0.84, 1.69], "O143": [0.76, -2.85, -0.42], "O209": [-2.59, 1.58, -0.6], "O258": [2.48, 1.81, -0.65], "O120": [-2.18, 1.38, 1.86], "Zr2": [2.37, -2.55, 0.51], "O230": [2.77, -0.99, -2.1], "O207": [0.57, 3.22, -1.7], "Si173": [1.9, 2.41, -2.11], "O208": [0.61, -1.18, -3.5], "Zr18": [0.88, -1.34, 3.42], "O103": [3.22, 1.66, 1.97], "O101": [-3.78, -0.75, 2.1], "Si180": [-4.09, 1.18, -1.16], "O137": [-4.41, -0.31, -0.63], "Zr10": [-5.32, -1.42, 0.84]}}, "change of HSE06's formation energy in a cell of twice the area, eV": 0.0, "higher_forms_without_the_electronic_search": {"HSE06": [{"eV_higher": 0.2, "net_spin_moment_mu_B": 2}], "r²SCAN": [{"eV_higher": 0.13, "net_spin_moment_mu_B": 2}]}}, {"charge": "−1", "formation_energy_eV": {"HSE06": 11.48, "HISS": 12.47, "r²SCAN": 10.83}, "in_HSE06": {"net_spin_moment_mu_B": 1, "atoms": [{"atom": "Zr7", "bonds_angstrom": {"O99": 2.082, "O125": 2.117, "O258": 2.139, "O119": 2.222, "O103": 2.35, "Zr4": 3.182}, "iao_charge": 1.04, "iao_charge_in_the_clean_stack": 1.56}, {"atom": "Zr4", "bonds_angstrom": {"O203": 1.959, "O126": 2.066, "O209": 2.169, "O120": 2.257, "Zr7": 3.182}, "iao_charge": 1.19, "iao_charge_in_the_clean_stack": 1.65}, {"atom": "O101", "bonds_angstrom": {"Zr14": 2.087, "Zr10": 2.09, "Zr20": 2.118}, "bond_angles_degrees": [109.9, 111.4, 131.0], "iao_charge": -0.8, "iao_charge_in_the_clean_stack": -0.81}, {"atom": "O137", "bonds_angstrom": {"Si180": 1.61, "Zr10": 2.052}, "bond_angles_degrees": [144.8], "iao_charge": -0.89, "iao_charge_in_the_clean_stack": -0.89}], "distances_across_the_defect_angstrom": {"Zr7–Zr4": 3.18}, "broken_bonds_angstrom": {"Zr4–O101": 2.91, "Zr4–O137": 2.97}, "largest_move_of_a_host_atom_angstrom": {"within 5 Å": 0.34, "beyond": 0.17}, "hirshfeld_spins": {"Zr7": 0.54, "Zr2": 0.12, "Zr4": 0.08}, "hyperfine_couplings_MHz": [{"atom": "Zr7", "isotope": "Zr-91", "isotropic": -29.8, "principal_values": [-51.4, -41.7, 3.9]}, {"atom": "Zr4", "isotope": "Zr-91", "isotropic": 35.8, "principal_values": [23.4, 40.8, 43.3]}, {"atom": "Zr2", "isotope": "Zr-91", "isotropic": -8.2, "principal_values": [-20.3, -4.7, 0.3]}, {"atom": "O125", "isotope": "O-17", "isotropic": -3.8, "principal_values": [-10.4, -0.6, -0.3]}], "localised_orbitals": [{"eV": 3.88, "spin": "up", "filling": 1.0, "share_on_the_near_atoms": 0.91, "largest_shares": {"Zr4": 0.38, "Zr7": 0.33}}, {"eV": 4.16, "spin": "down", "filling": 1.0, "share_on_the_near_atoms": 0.91, "largest_shares": {"Zr4": 0.43, "Zr7": 0.3}}, {"eV": 4.55, "spin": "up", "filling": 1.0, "share_on_the_near_atoms": 0.87, "largest_shares": {"Zr7": 0.47, "Zr4": 0.1, "Zr2": 0.07}}], "included_correction_for_periodic_images_eV": 0.04, "near_atoms_angstrom": {"Zr4": [-1.62, -0.15, 0.31], "Zr7": [1.34, 0.87, 0.86], "O203": [-1.83, -0.8, -1.53], "O99": [0.38, 0.53, 2.68], "O126": [-1.73, -2.06, 1.1], "O125": [0.33, 2.72, 1.06], "O143": [0.69, -2.93, -0.44], "O209": [-2.57, 1.57, -0.6], "O119": [2.36, -0.86, 1.81], "O258": [2.49, 1.84, -0.65], "O120": [-2.19, 1.38, 1.86], "Zr2": [2.27, -2.47, 0.49], "O230": [2.77, -1.03, -2.11], "O207": [0.57, 3.22, -1.75], "Si173": [1.91, 2.41, -2.11], "O208": [0.62, -1.18, -3.51], "Zr18": [0.88, -1.33, 3.43], "O103": [3.23, 1.68, 1.99], "Si180": [-4.07, 1.17, -1.15], "O101": [-3.81, -0.75, 2.13], "O137": [-4.43, -0.32, -0.65], "Zr14": [-2.83, -2.39, 2.96], "Zr20": [-3.71, 0.95, 3.39], "Zr10": [-5.33, -1.41, 0.84]}}, "change of HSE06's formation energy in a cell of twice the area, eV": -0.03, "higher_forms_without_the_electronic_search": {"r²SCAN": [{"eV_higher": 0.4, "net_spin_moment_mu_B": 1}]}}, {"charge": "−2", "formation_energy_eV": {"HSE06": 17.06, "HISS": 18.89}, "in_HSE06": {"net_spin_moment_mu_B": 0, "atoms": [{"atom": "Zr7", "bonds_angstrom": {"O99": 2.053, "O258": 2.157, "O125": 2.18, "O119": 2.252, "O103": 2.411, "Zr4": 3.059}, "iao_charge": 0.94, "iao_charge_in_the_clean_stack": 1.56}, {"atom": "Zr4", "bonds_angstrom": {"O203": 1.981, "O126": 2.11, "O209": 2.19, "O120": 2.265, "Zr7": 3.059}, "iao_charge": 1.13, "iao_charge_in_the_clean_stack": 1.65}, {"atom": "O101", "bonds_angstrom": {"Zr10": 2.083, "Zr14": 2.087, "Zr20": 2.111}, "bond_angles_degrees": [109.8, 112.0, 131.2], "iao_charge": -0.79, "iao_charge_in_the_clean_stack": -0.81}, {"atom": "O137", "bonds_angstrom": {"Si180": 1.607, "Zr10": 2.051}, "bond_angles_degrees": [143.8], "iao_charge": -0.89, "iao_charge_in_the_clean_stack": -0.89}], "distances_across_the_defect_angstrom": {"Zr7–Zr4": 3.06}, "broken_bonds_angstrom": {"Zr4–O101": 2.98, "Zr4–O137": 3.09}, "largest_move_of_a_host_atom_angstrom": {"within 5 Å": 0.43, "beyond": 0.19}, "hirshfeld_spins": {"Zr7": 0.21, "Zr18": -0.14, "Zr2": 0.09, "Zr4": -0.07}, "localised_orbitals": [{"eV": 4.27, "spin": "up", "filling": 1.0, "share_on_the_near_atoms": 0.91, "largest_shares": {"Zr7": 0.33, "Zr4": 0.32, "Zr2": 0.07}}, {"eV": 4.33, "spin": "down", "filling": 1.0, "share_on_the_near_atoms": 0.91, "largest_shares": {"Zr4": 0.38, "Zr7": 0.3}}, {"eV": 4.92, "spin": "up", "filling": 1.0, "share_on_the_near_atoms": 0.89, "largest_shares": {"Zr7": 0.4, "Zr4": 0.18, "Zr2": 0.1}}, {"eV": 5.18, "spin": "down", "filling": 1.0, "share_on_the_near_atoms": 0.82, "largest_shares": {"Zr7": 0.23, "Zr4": 0.18, "Zr18": 0.11, "Zr2": 0.07}}], "included_correction_for_periodic_images_eV": 0.13, "near_atoms_angstrom": {"Zr4": [-1.53, -0.14, 0.32], "Zr7": [1.33, 0.81, 0.86], "O203": [-1.82, -0.81, -1.52], "O99": [0.39, 0.55, 2.67], "O126": [-1.74, -2.09, 1.11], "O125": [0.39, 2.76, 1.09], "O209": [-2.57, 1.55, -0.6], "O143": [0.64, -3.01, -0.5], "O258": [2.48, 1.82, -0.65], "O120": [-2.2, 1.38, 1.86], "O119": [2.47, -0.86, 1.85], "Zr2": [2.18, -2.4, 0.44], "O230": [2.74, -1.04, -2.04], "Si173": [1.9, 2.39, -2.1], "O207": [0.57, 3.22, -1.75], "Zr18": [0.89, -1.33, 3.38], "O208": [0.61, -1.21, -3.5], "O103": [3.25, 1.72, 2.0], "Si180": [-4.07, 1.15, -1.14], "O101": [-3.82, -0.75, 2.13], "O137": [-4.46, -0.33, -0.66], "Zr14": [-2.81, -2.39, 2.94], "Zr20": [-3.7, 0.95, 3.39], "Zr10": [-5.33, -1.4, 0.85]}}, "change of HSE06's formation energy in a cell of twice the area, eV": -0.04}], "to_add_to_HSE06's_formation_energies_eV": {"with O from monoclinic ZrO₂ that is in equilibrium with the element Zr": -5.4}, "charges_tried_and_not_held": {"r²SCAN": {"−2": "an electron lay in the stack's own empty states, wholly or in part"}}, "agreement_of_the_functionals": {"formation_energies_of_one_sign": "5 of 5"}, "run_times": ["r²SCAN relaxation in our DFT code, 12 runs (266 to 267 atoms): 86 to 2,838 s each on 16 vCPUs (AMD EPYC, Intel Xeon).", "search of the defect's forms with the learned potential PET-MAD, 2 runs (266 atoms): 187 to 264 s each on 16 vCPUs (AMD EPYC).", "r²SCAN single point with a search for lower states in our DFT code, 5 runs (266 to 267 atoms): 264 to 7,255 s each on 16 vCPUs (AMD EPYC, Intel Xeon).", "r²SCAN rough single points on the proposed forms in our DFT code (266 atoms): 227 s on 16 vCPUs (Intel Xeon).", "relaxations with a learned potential, and not DFT, 8 runs (266 atoms): 6 to 12 s each on one shared H100.", "HSE06 relaxation in our DFT code, 4 runs (266 to 267 atoms): 598 to 2,313 s each on 16 vCPUs (AMD EPYC, Intel Xeon, Intel Xeon 6975P-C).", "HSE06 single point with a search for lower states in our DFT code (267 atoms): 864 s on 32 vCPUs (AMD EPYC).", "HSE06 relaxation in our DFT code, 3 runs (266 atoms): 601 to 800 s each on 32 vCPUs (AMD EPYC, Intel Xeon).", "HSE06 single point with a search for lower states in our DFT code, 12 runs (266 atoms): 46 to 177 s each on one H100.", "HSE06 relaxation in our DFT code, 6 runs (266 to 533 atoms): 19 to 134 s each on one H100.", "HISS single point with a search for lower states in our DFT code, 6 runs (266 to 267 atoms): 72 to 189 s each on one H100.", "TASK single point with a search for lower states in our DFT code, 5 runs (266 atoms): 18 to 74 s each on one H100.", "TASK single point with a search for lower states in our DFT code (267 atoms): 221 s on 16 vCPUs (AMD EPYC).", "r²SCAN relaxation in our DFT code (267 atoms): 13 s on one H100.", "HSE06 relaxation in our DFT code (534 atoms): 2,003 s on 60 vCPUs (Intel Xeon)."]}